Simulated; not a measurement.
{"formula": "Sr2CuAu4Sn3", "space_group": "P-4m2", "property": "plasma frequency and Fermi velocity", "method": {"name": "r²SCAN", "program": "The DFT code and BoltzTraP2 26.3.1", "known_error": "In our tests on 28 metals, its plasma frequencies missed the measured ones by 13% in the median and were mostly too high, most of all in the magnets Fe and FeSn, at 1.7 and 2.6 times the measured."}, "notes": ["BoltzTraP2 interpolated the bands from 576 irreducible k-points. The sums over the Fermi surface are at 300 K, without spin–orbit coupling. The plasma frequency is Drude's, unscreened. All electrons are taken to have one mean free path λ, which isn't calculated. Correlations that make electrons heavier are left out."], "values": {"plasma_frequency_eV": 4.51, "rms_fermi_velocity_1e5_m_per_s": 7.33, "resistivity_times_mean_free_path_1e-16_ohm_m2": 18.6, "lowest_plasma_frequency_eV": 3.53, "highest_plasma_frequency_eV": 4.93, "resistivity_times_mean_free_path_along_best_axis_1e-16_ohm_m2": 15.2, "resistivity_times_mean_free_path_along_worst_axis_1e-16_ohm_m2": 33.6}, "structure": {"cell": {"a": 4.692, "c": 10.843}, "sites": [["Sr", "2g", 0, 0.5, 0.2476], ["Cu", "1a", 0, 0, 0], ["Au", "1c", 0.5, 0.5, 0.5], ["Au", "1d", 0, 0, 0.5], ["Au", "2g", 0, 0.5, 0.8814], ["Sn", "1b", 0.5, 0.5, 0], ["Sn", "2g", 0, 0.5, 0.6341]], "relaxed_in": "r²SCAN", "starting_structure": "a calculated one from the Alexandria database"}, "ground_state": {"method": "r²SCAN", "program": "dft", "energy_above_hull_meV_per_atom": 30, "magnetic_order": "none"}, "notes_on_the_results": {"notes": ["The plasma frequency is 4.93 eV in the ab plane and 3.53 along c, with a root mean square of 4.51. On their own k-mesh, these sums have 0.35 states per eV and atom at the Fermi level.", "The resistivity times λ is 15.2 × 10⁻¹⁶ Ω m² in the ab plane and 33.6 along c, with a harmonic mean of 18.6."]}, "run_times": {"this_property": ["r²SCAN single point with band energies (10 atoms, 196 k-points, bands at 40 k-points): 28 s on 4 vCPUs (AMD EPYC).", "r²SCAN single point with band energies, 6 runs (10 atoms, 196 k-points): from 17 s (bands at 98 k-points) to 43 s (bands at 320 k-points) on 16 vCPUs (AMD EPYC), summing to 3.5 min.", "BoltzTraP2, band interpolation and Boltzmann transport, 4 runs (10 atoms, 6 bands): from 6 s (228 irreducible k-points) to 12 s (576 irreducible k-points) on 4 vCPUs (AMD EPYC), summing to 37 s.", "Together these used 60 vCPU-minutes."]}}